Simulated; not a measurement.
{"formula": "Bi3SbTe6", "space_group": "R-3m", "property": "a dopant's or impurity's charge states, levels and formation energy", "of": {"defect": "interstitial H"}, "series": ["Guests between the atoms in Bi3SbTe6 (R-3m)", "H between the atoms in different crystals"], "results": {"r²SCAN+rVV10": {"method": {"name": "r²SCAN+rVV10 supercell at one k-point, searched from several starting structures in PBEsol, corrected for its size, and set against HSE06's band edges, with the energies of the states that are stable or nearly so from a larger supercell of 120 atoms at four k-points", "program": "VASP 6.6.1 for the supercells and the alignment of the band edges, and our DFT code for the host's permittivities, gap in HSE06 and competing phases, with our own scripts for the search, the relaxations and the size correction", "known_error": "As it's run here, 10 levels of interstitial hydrogen were 0.07 eV from measured ones on average, or 25% of their mean depth, and mostly too deep. For impurities of all sorts it missed our pass mark in Ge, since it lacked over a fifth of the levels and it often mistook the change from one guest to another: 29 levels were 24% of the gap off on average, and mostly too high. The tests of the method as it's run here weren't blind: the calculation, and our rules for which values count, were refined after results on those cases had been seen, though nothing was fitted to them. With earlier builds and no larger supercell, a blind test passed our mark on hydrogen in eight semiconductors, whose depths were 0.07 eV from measured ones on average (17% of the mean depth). Formation energies were checked only for 8 interstitial 3d metals in Si, and were 0.43 eV (16%) from measured ones on average, and mostly too low.", "formation_energies": "They are VASP's, all shifted by under 0.01 eV, which is our DFT code's difference from it on single points at a charge of +1, each with its own elements. That is because VASP's PAW files here are lighter."}, "values": {"host_band_gap_in_HSE06_eV": 0.7, "stable_charges": [1, -1], "transition_levels": [{"charges": "+1/-1", "above_valence_band_eV": 0.46, "below_conduction_band_eV": 0.24}], "formation_energy_with_fermi_level_at_valence_band_top_eV": {"+1": 1.18, "0": 1.85, "-1": 2.1}, "formation_energy_with_fermi_level_in_mid_gap_eV": 1.53, "growth_for_these_energies": {"favours_the_defect": "most", "chemical_potentials_from_elements_at_0_K_eV": {"H": -0.71}, "in_equilibrium_with": ["H₂ gas at 1000 K and 1 bar"]}, "capture_of_a_carrier": {"check_of_the_relaxation_energy": {"method": "r²SCAN+rVV10 in VASP, on its own structures, corrected for each cell's size", "in_the_first_supercell_at_one_k_point_eV": 0.53, "in_120_atoms_with_four_k_points_eV": 0.54}, "charge_before": 0, "captures": "electron", "zero_phonon_line_eV": 0.45, "relaxation_energy_eV": 0.53, "mean_phonon_energy_meV": null, "huang_rhys_factor": null, "classical_barrier_to_nonradiative_capture_eV": null, "emission_peak_if_radiative_eV": null, "emission_width_at_300_K_eV": null}}, "bader_charges": {"method": "Bader's partition of r²SCAN+rVV10's density in our DFT code, on VASP's structures and spins, in units of e. They are usually much smaller than formal charges.", "by_the_cell's_charge": {"+1": {"guest": -0.09, "nearest_neighbours": [{"element": "Te", "count": 2, "mean_charge": -0.27, "in_the_perfect_crystal": -0.41}]}, "−1": {"guest": -0.33, "nearest_neighbours": [{"element": "Sb", "count": 1, "mean_charge": 0.7, "in_the_perfect_crystal": 0.58}]}}}, "second_code": {"method": "Our DFT code repeated the stable states in r²SCAN+rVV10 as single points on VASP's structures and spins, with its own PAW files and its own energies of the elements. It then searched each for a lower electronic state, with the spin free and the atoms held. The structures, the band edges, any change in a larger supercell and any hydrogen-like estimate are taken from the first calculation, so those aren't checked.", "levels_above_valence_band": {"(+1/−1)": {"VASP_eV": 0.46, "dft_eV": 0.45, "difference_as_percent_of_the_gap": -0.9}}, "formation_energy_from_the_elements_in_mid_gap": {"VASP_eV": 0.82, "dft_eV": 0.82, "difference_as_percent": -0.1}, "search_by_charge": {"+1": "It found no state more than 0.05 eV lower.", "−1": "It found no state more than 0.05 eV lower."}}}, "HSE06": {"method": {"name": "HSE06 supercell at one k-point, with the atoms relaxed from where r²SCAN+rVV10 left them after a search in PBEsol, and corrected for its size, with r²SCAN+rVV10's changes of energy in a larger supercell of 120 atoms at four k-points", "program": "Our DFT code, after the semilocal runs in VASP 6.6.1, with our own scripts for the search, the relaxations and the size correction", "known_error": "As it's run here, 10 levels of interstitial hydrogen were 0.06 eV from measured ones on average, or 23% of their mean depth. For impurities of all sorts it missed our pass mark in Ge, since it lacked over a fifth of the levels and it often mistook the change from one guest to another: 30 levels were 24% of the gap off on average, and mostly too high. The tests of the method as it's run here weren't blind: the calculation, and our rules for which values count, were refined after results on those cases had been seen, though nothing was fitted to them. With an earlier build of VASP, no larger supercell and the atoms held, a blind test passed our mark on hydrogen in eight semiconductors, whose depths were 0.09 eV from measured ones on average (20% of the mean depth)."}, "values": {"host_band_gap_eV": 0.72, "stable_charges": [1, -1], "transition_levels": [{"charges": "+1/-1", "above_valence_band_eV": 0.48, "below_conduction_band_eV": 0.24}]}}, "DD-RSH-CAM": {"method": {"name": "DD-RSH-CAM supercell at one k-point, with the atoms relaxed from where r²SCAN+rVV10 left them after a search in PBEsol, and corrected for its size, with r²SCAN+rVV10's changes of energy in a larger supercell of 120 atoms at four k-points", "program": "Our DFT code, after the semilocal runs in VASP 6.6.1, with our own scripts for the search, the relaxations and the size correction", "known_error": "As it's run here, 10 levels of interstitial hydrogen were 0.18 eV from measured ones on average, or 67% of their mean depth, and mostly too deep. We count that as a miss. For impurities of all sorts it missed our pass mark in Ge, since it lacked over a fifth of the levels and it often mistook the change from one guest to another: 30 levels were 23% of the gap off on average, and mostly too high. The tests of the method as it's run here weren't blind: the calculation, and our rules for which values count, were refined after results on those cases had been seen, though nothing was fitted to them. With an earlier build of VASP, no larger supercell and the atoms held, a blind test passed our mark on hydrogen in eight semiconductors, whose depths were 0.13 eV from measured ones on average (29% of the mean depth)."}, "values": {"host_band_gap_eV": 0.56, "stable_charges": [1, -1], "transition_levels": [{"charges": "+1/-1", "above_valence_band_eV": 0.37, "below_conduction_band_eV": 0.19}]}}}, "agreement": "The functionals r²SCAN+rVV10, HSE06 and DD-RSH-CAM agree that this defect can turn positive (a donor level) or negative (an acceptor level), and that it is stable at a charge of +1 and −1. A level counts here however deep it is, and needn't dope the crystal. The one level that can be compared is (+1/−1): r²SCAN+rVV10, HSE06 and DD-RSH-CAM put it 66%, 67% and 66% of the way up their gaps, and differ by 1% of the gap. These results aren't independent: the hybrids start from r²SCAN+rVV10's structures and spins, or from each other's, and try no other charge, and r²SCAN+rVV10 takes HSE06's band edges.", "formation_energy_from_the_elements_in_mid_gap": {"about": "The guest comes from its element at 0 K, and any atom that it replaces returns to its own, so no compound limits their chemical potentials. The Fermi level is in the middle of HSE06's gap, and each method has its own lowest charge there. The elements have r²SCAN's structures and magnetic orders in each method, but for weak moments and moves worth under 0.05 eV, and any change that r²SCAN found in a larger supercell is added in each. Unless it's noted otherwise, the r²SCAN and rev-vdW-DF2 values are VASP's, shifted by our DFT code's difference from it on single points in r²SCAN. The HSE06 value comes from the same code and supercells as its levels, with no dispersion forces. The rev-vdW-DF2 value comes from single points in VASP on r²SCAN's structures and spins, at each charge within 0.5 eV of the lowest in r²SCAN. HSE06's and rev-vdW-DF2's formation energies haven't been checked against measurements.", "r²SCAN+rVV10": {"program": "VASP, shifted towards our DFT code", "charge": 1, "energy_eV": 0.82}, "HSE06": {"program": "our DFT code", "charge": 1, "energy_eV": 0.81, "by_charge_with_fermi_level_at_valence_band_top_eV": {"+1": 0.45, "−1": 1.41}}, "rev-vdW-DF2": {"program": "VASP, shifted towards our DFT code", "charge": 1, "energy_eV": 0.87}, "agreement": {"on_the_sign": "they agree", "spread_eV": 0.06, "spread_as_percent_of_the_mean_size": 7}}, "explaining_quantities": {"about": "These are for the first supercell, and the charges that came out stable, except those whose energy is only an estimate. Each functional relaxes from the last one's structure, and stops once it's predicted to gain under 8 meV more (16 in r²SCAN, after its first step), so distances may be a few hundredths of an Å off its own minimum, or still the last one's. One k-point can split bonds that should be equal, by as much as 6% for a soft centre in a narrow gap, and so a splitting of that size doesn't show a real distortion. A guest's move off its site may be false too. Orbitals are Kohn–Sham ones at the supercell's one k-point, which misses the band edges, and count from that functional's own valence-band top with no correction for the cell's charge, so they aren't transition levels. The nearest atoms needn't all be bonded.", "host_band_edges_on_r²SCAN+rVV10's_structure_with_the_mean_potentials_aligned": {"r²SCAN+rVV10": {"valence_band_top_eV": 0.0, "conduction_band_bottom_eV": 0.53}, "HSE06": {"valence_band_top_eV": -0.16, "conduction_band_bottom_eV": 0.54}}, "host_static_permittivity_in_r²SCAN_principal_values": [25.4, 127.7, 127.7], "r²SCAN+rVV10": {"moments_and_shares": "within VASP's atomic spheres", "by_charge": {"+1": {"nearest_atoms_Å": {"Te": [1.77, 2.09, 3.61, 3.62]}, "largest_move_of_a_host_atom_Å": 0.26, "the_cell's_moment_μB": 0, "highest_filled_orbital": {"eV": -0.4, "percent_on_the_guest": 0}, "lowest_empty_orbital": {"eV": 0.76, "percent_on_the_guest": 3}}, "-1": {"nearest_atoms_Å": {"Sb": [1.74], "Te": [3.01, 3.03, 3.03]}, "largest_move_of_a_host_atom_Å": 1.06, "the_cell's_moment_μB": 0, "highest_filled_orbital": {"eV": -0.29, "percent_on_the_guest": 1}, "lowest_empty_orbital": {"eV": 0.98, "percent_on_the_guest": 0}}}}, "HSE06": {"moments_and_shares": "Hirshfeld's and Voronoi's, in our DFT code", "by_charge": {"+1": {"nearest_atoms_Å": {"Te": [1.73, 2.3, 3.65, 3.66]}, "largest_move_of_a_host_atom_Å": 0.36, "the_cell's_moment_μB": 0, "highest_filled_orbital": {"eV": -0.38, "percent_on_the_guest": 0}, "lowest_empty_orbital": {"eV": 1.14, "percent_on_the_guest": 3}}, "-1": {"nearest_atoms_Å": {"Sb": [1.72], "Te": [3.02, 3.04, 3.04]}, "largest_move_of_a_host_atom_Å": 1.08, "the_cell's_moment_μB": 0, "highest_filled_orbital": {"eV": -0.29, "percent_on_the_guest": 1}, "lowest_empty_orbital": {"eV": 1.24, "percent_on_the_guest": 1}}}}, "DD-RSH-CAM": {"moments_and_shares": "Hirshfeld's and Voronoi's, in our DFT code", "by_charge": {"+1": {"nearest_atoms_Å": {"Te": [1.75, 2.2, 3.62, 3.63]}, "largest_move_of_a_host_atom_Å": 0.33, "the_cell's_moment_μB": 0, "highest_filled_orbital": {"eV": -0.42, "percent_on_the_guest": 0}, "lowest_empty_orbital": {"eV": 0.9, "percent_on_the_guest": 3}}, "-1": {"nearest_atoms_Å": {"Sb": [1.72], "Te": [3.01, 3.03, 3.03]}, "largest_move_of_a_host_atom_Å": 1.07, "the_cell's_moment_μB": 0, "highest_filled_orbital": {"eV": -0.32, "percent_on_the_guest": 1}, "lowest_empty_orbital": {"eV": 1.07, "percent_on_the_guest": 1}}}}}, "structure": {"host": {"relaxed_in": "r²SCAN+rVV10", "relaxed_by": "our DFT code", "cell": {"a": 8.738, "c": 31.27}, "sites": [["Bi", "18h", 0.1658, 0.8342, 0.7317], ["Sb", "6c", 0, 0, 0.3973], ["Te", "3a", 0, 0, 0], ["Te", "6c", 0, 0, 0.2124], ["Te", "9e", 0.5, 0, 0], ["Te", "18h", 0.162, 0.838, 0.5479]], "starting_structure": "an ordered model of a disordered alloy, made by putting other elements into a structure from the Materials Project or the Crystallography Open Database and relaxing it with the learned potential PET-OMat"}, "defect_in_r²SCAN+rVV10": {"supercell_vectors_Å": [[-4.369, -2.523, -10.423], [8.738, 5.045, -10.423], [0.0, -15.135, 0.0]], "the_16_nearest_atoms_from_the_guest_by_charge_Å": {"+1": [["Te", -0.01, 1.21, -1.3], ["Te", 0.02, -1.39, 1.56], ["Te", -2.12, 2.45, 1.6], ["Te", 2.13, 2.46, 1.59], ["Te", -2.24, -2.67, -1.31], ["Te", 2.25, -2.67, -1.33], ["Bi", 2.21, -0.13, -3.03], ["Bi", -2.21, -0.14, -3.03], ["Bi", -2.17, -0.09, 3.31], ["Bi", 2.19, -0.07, 3.32], ["Te", -4.37, 1.13, -1.24], ["Te", 4.37, 1.15, -1.25], ["Te", 4.37, -1.42, 1.58], ["Te", -4.36, -1.44, 1.6], ["Bi", -0.01, -3.91, -3.02], ["Sb", 0.02, 3.69, 3.32]], "-1": [["Sb", -0.04, -0.03, -1.74], ["Te", 2.47, 1.42, -0.97], ["Te", -0.06, -2.88, -0.93], ["Te", -2.53, 1.39, -0.94], ["Te", -0.04, 2.42, 1.88], ["Te", 2.08, -1.24, 1.88], ["Te", -2.17, -1.26, 1.86], ["Sb", 0.03, 0.01, 3.69], ["Te", -0.04, 4.99, -1.02], ["Te", 4.31, -2.53, -1.03], ["Bi", 2.15, 3.78, -2.82], ["Te", -4.41, -2.55, -1.0], ["Bi", 4.36, -0.03, -2.82], ["Bi", -2.25, 3.78, -2.8], ["Bi", 2.15, -3.84, -2.8], ["Bi", -2.27, -3.84, -2.8]]}}}, "notes": {"on all the methods": ["Charges from +3 to −1 were calculated, in a supercell of 60 atoms whose images lie 11.6 Å apart. There, at one mean-value k-point, away from Γ, VASP relaxed 119 defect structures with PBEsol, and then, with r²SCAN+rVV10, the best at each charge that the defect held. A relaxation stops, often at its first step in the second functional, once it is predicted to gain under 4 meV more in the first or 8 meV in the second (16 after its first step), and that gain is counted. One that runs out of steps may have up to 50 meV left. The size correction (after Kumagai and Oba) uses a static permittivity of 25 to 128 by axis. Of the structures in PBEsol, 72 began from random places, at charges of +1, 0 and −1. An earlier best structure at each such charge was also relaxed further in PBEsol, towards a tolerance of 0.2 meV. Where PBEsol left other forms near the best there, the lowest few were relaxed in r²SCAN+rVV10 too. Last, one in PBEsol began from the best structure of a nearby charge. That stage, with its finds carried to nearby charges, lowered the first supercell's own state by 0.07 eV at 0 and 0.25 eV at −1. Since the first supercell's size can decide between close structures, one more of them, at a charge of +1, was relaxed in r²SCAN+rVV10 in a larger one too. No clearly lower state came of that.", "Only its likeliest places and some random ones were calculated, so a lower one may have been missed.", "Only the nearest neighbours are listed, so longer bonds may be left out.", "Every value leaves out spin–orbit coupling, which in r²SCAN+rVV10 narrows the host's gap by 0.46 eV (84%).", "The host was relaxed with its symmetry kept. On a coarser k-mesh that both codes took, VASP's gap with the supercell's PAW files differs from our DFT code's in HSE06 by −0.063 eV (−9.0%), and in DD-RSH-CAM by −0.051 eV (−9.0%). The conduction-band bottom is set by our DFT code's gap, so depths below it from VASP's cells would change by as much against VASP's own.", "DD-RSH-CAM's share of exact exchange comes from the electronic permittivity in r²SCAN, and wasn't made self-consistent. Fitted to the screening in the random-phase approximation on r²SCAN's bands, its inverse range is 1.16 Å⁻¹.", "Spin–orbit coupling closes the host's gap in r²SCAN, or nearly does, and may invert its bands, so that gap's change may understate how far the edges move.", "The search can still miss a lower structure. In 91 settled defects of a random sample, twelve further random starting structures at each charge that they held lowered the least energy at some Fermi level by over 0.1 eV in 11, in r²SCAN's first supercell. The median of those falls was 0.4 eV (17% of the gap), and the largest 1.9 eV. Counting unstable charges too, 27 of 424 states fell by over 0.1 eV. This record's search had one more round than was tested there, and how often that still misses a structure wasn't measured.", "At a charge of 0, the search's last stage replaced its earlier state, for a gain of under 0.5 eV. That earlier state could still be the lower in a larger supercell or a hybrid.", "To scale any error here, 0.1 eV is 14% of this crystal's gap in HSE06. The tests and other runs of ours that the methods' notes cite mostly used earlier builds of the programs."], "on r²SCAN+rVV10": ["Aligned by the mean electrostatic potential, HSE06's valence-band top lies 0.16 eV below r²SCAN+rVV10's, and its conduction-band bottom level with r²SCAN+rVV10's, whose gap is 0.53 eV with the supercell's settings. Unless it is said below, a deep level stays put while those edges move, so its depth changes by that edge's shift.", "With r²SCAN+rVV10, VASP also relaxed the states that are stable or nearly so in a larger supercell, of 120 atoms whose images lie 16.9 Å apart, and corrected them likewise. That changed their energies by 0.00 eV at +1, −0.02 eV at 0 and −0.04 eV at −1. In that cell they and the perfect crystal were last relaxed with four k-points in place of one, which by itself changed their energies by up to 0.07 eV. The results include those changes, while the structures and the relaxation that follows a capture are the first cell's. Any other charge takes the change of the nearest one that was repeated. Counting from the valence-band top, the first cell alone gave (+1/−1) at 0.48 eV.", "The level (+1/−1) takes more than one electron at once (negative U), and there the charge 0 lies 0.21 eV higher.", "At a charge of +1, it has 2 Te at 1.77 to 2.09 Å. At a charge of −1, it has 1 Sb at 1.74 Å, and one Sb atom has moved 1.1 Å towards it.", "At a charge of 0 the defect can capture an electron from the conduction-band bottom, which frees 0.45 eV. The atoms then rearrange, by 16.5 amu^½ Å in mass-weighted distance, and give 0.53 eV to phonons, which is more than that, so it gives off no light. Of that relaxation, 0.03 eV is the correction for the cell's size, mostly for the ions' polarisation beyond it. The motion and its forces are only those within the cell. An atom moves by 1.5 Å or more, even to the nearest copy of the final structure. Any error in HSE06's gap passes into these energies. So this capture's relaxation probably includes a step from one well to another, which one pair of parabolas doesn't describe, and no phonon energy, Huang–Rhys factor, barrier or width is given. This capture is at the level (0/−1), 0.25 eV above the valence-band top and 0.45 eV below the conduction-band bottom. That isn't among the levels above, since the state at a charge of 0 misses being stable by 0.21 eV where it comes nearest. In that state, with one unpaired electron and 47% of the atoms' spin on one Te and one Sb, it has 1 Te at 1.89 Å and 1 Sb at 1.90 Å. With the atoms held, the captured electron's level lies near its band as the supercell's own run has that, which needn't be at the edge from which these energies count. So it may be mixed with that band's states, which would weaken the forces, and the phonons' energy, the Huang–Rhys factor and any emission's width aren't settled. In our tests of an earlier version of this method in GaN, emission peaks were 0.15 to 0.9 eV too low, or 4 to 26% of its gap.", "H₂ is taken as no richer than at 1000 K and 1 bar, and all else is at 0 K.", "The chemical potentials rest on energies at 0 K in r²SCAN+rVV10, by our DFT code, of the elements, the host and any competing phases, each relaxed within its symmetry and searched for lower magnetic states in small cells. Those phases were picked from lists of known and predicted crystals by earlier calculations and learned potentials' estimates, so one may have been missed. Unmeasured cells that seem to be only the host with a little of the guest weren't counted."], "on HSE06": ["Our DFT code then relaxed the perfect cell and four of the defect's structures in HSE06, on the same lattice but without dispersion forces. The perfect cell's atoms moved by up to 0.04 Å, which gained 0.05 eV, and the defect's structures were given the same moves beforehand. The valence-band top and the gap of 0.72 eV are HSE06's by our DFT code for the crystal's own cell, whose atoms were relaxed likewise, but on a k-mesh and with its symmetry kept. That widened the gap by 0.02 eV.", "At each structure's end our DFT code searched for a lower electronic state, with the net spin free. The atoms were held in that search, so it can miss a state that is lower only once they have moved. For the states that count it found none more than 0.03 eV lower.", "With r²SCAN+rVV10, VASP also relaxed the states that are stable or nearly so in a larger supercell, of 120 atoms whose images lie 16.9 Å apart, and corrected them likewise. That changed their energies by 0.00 eV at +1, −0.02 eV at 0 and −0.04 eV at −1. In that cell they and the perfect crystal were last relaxed with four k-points in place of one, which by itself changed their energies by up to 0.07 eV. HSE06 wasn't run in that cell, and its energies at those charges are given the same changes. Any other charge takes the change of the nearest one that was repeated.", "As the Fermi level rises through the gap, the defect's charge goes from +1 to −1. (+1/−1) lies 0.48 eV above the valence-band top and 0.24 eV below the conduction-band bottom. It takes more than one electron at once (negative U), and there the charge 0 lies 0.24 eV higher by a hydrogen-like estimate.", "Counting from the valence-band top, the study from r²SCAN+rVV10's energies, in HSE06's gap of 0.70 eV on r²SCAN's structure, has (+1/−1) at 0.46 eV.", "At a charge of +1, it has 1 Te at 1.73 Å. At a charge of −1, it has 1 Sb at 1.72 Å, and one Sb atom has moved 1.1 Å towards it.", "The defect's own relaxation in HSE06 gained 0.05 eV at +1, 0.03 eV at 0 and 0.03 eV at −1.", "From H₂ gas at 1000 K and 1 bar, whatever else that would form, H⁺ costs 1.16 eV with the Fermi level at the valence-band top."], "on DD-RSH-CAM": ["Our DFT code then relaxed the perfect cell and four of the defect's structures in DD-RSH-CAM, on the same lattice but without dispersion forces. The perfect cell's atoms moved by up to 0.02 Å, which gained 0.01 eV, and the defect's structures were given the same moves beforehand. The valence-band top and the gap of 0.56 eV are DD-RSH-CAM's by our DFT code for the crystal's own cell, whose atoms were relaxed likewise, but on a k-mesh and with its symmetry kept. That hardly changed the gap. DD-RSH-CAM's share of exact exchange falls from 100% at short range to 4% at long range, which is the inverse of the crystal's electronic permittivity, and is half way between at 0.4 Å.", "At each structure's end our DFT code searched for a lower electronic state, with the net spin free. The atoms were held in that search, so it can miss a state that is lower only once they have moved. For the states that count it found none more than 0.03 eV lower.", "With r²SCAN+rVV10, VASP also relaxed the states that are stable or nearly so in a larger supercell, of 120 atoms whose images lie 16.9 Å apart, and corrected them likewise. That changed their energies by 0.00 eV at +1, −0.02 eV at 0 and −0.04 eV at −1. In that cell they and the perfect crystal were last relaxed with four k-points in place of one, which by itself changed their energies by up to 0.07 eV. DD-RSH-CAM wasn't run in that cell, and its energies at those charges are given the same changes. Any other charge takes the change of the nearest one that was repeated.", "As the Fermi level rises through the gap, the defect's charge goes from +1 to −1. (+1/−1) lies 0.37 eV above the valence-band top and 0.19 eV below the conduction-band bottom. It takes more than one electron at once (negative U), and there the charge 0 lies 0.19 eV higher by a hydrogen-like estimate.", "Counting from the valence-band top, the study from r²SCAN+rVV10's energies, in HSE06's gap of 0.7 eV, has (+1/−1) at 0.46 eV. That puts (+1/−1) 0.24 eV below HSE06's conduction-band bottom.", "At a charge of +1, it has 1 Te at 1.75 Å. At a charge of −1, it has 1 Sb at 1.72 Å, and one Sb atom has moved 1.1 Å towards it.", "The defect's own relaxation in DD-RSH-CAM gained 0.03 eV at +1, 0.02 eV at 0 and 0.02 eV at −1.", "From H₂ gas at 1000 K and 1 bar, whatever else that would form, H⁺ costs 1.32 eV with the Fermi level at the valence-band top."]}, "run_times": ["HSE06 single point, with a search for lower states, in our DFT code (60 atoms): 859 s on 8 vCPUs (AMD EPYC).", "HSE06 relaxation, with a search for lower states, in our DFT code, 5 runs (60 to 61 atoms): 1,156 to 2,718 s each on 8 vCPUs (AMD EPYC, Intel Xeon).", "HSE06 band edges of the host in our DFT code, 2 runs (20 atoms): 75 to 80 s each on 16 vCPUs (AMD EPYC, Intel Xeon).", "HSE06 relaxation of the host's own cell in our DFT code (20 atoms): 63 s on 8 vCPUs (AMD EPYC).", "DD-RSH-CAM single point, with a search for lower states, in our DFT code (60 atoms): 885 s on 8 vCPUs (AMD EPYC).", "DD-RSH-CAM relaxation, with a search for lower states, in our DFT code, 5 runs (60 to 61 atoms): 718 to 11,873 s each on 8 vCPUs (AMD EPYC, Intel Xeon).", "DD-RSH-CAM band edges of the host in our DFT code, 2 runs (20 atoms): 92 to 110 s each on 16 vCPUs (AMD EPYC, Intel Xeon).", "DD-RSH-CAM relaxation of the host's own cell in our DFT code (20 atoms): 223 s on 8 vCPUs (Intel Xeon).", "HSE06 single point of a reference in our DFT code (2 atoms): 5 s on 8 vCPUs (AMD EPYC).", "DD-RSH-CAM single point of a reference in our DFT code (2 atoms): 39 s on 8 vCPUs (Intel Xeon).", "r²SCAN+rVV10 single point, with a search for lower states, in our DFT code, 3 runs (60 to 61 atoms): 94 to 292 s each on 8 vCPUs (AMD EPYC, Intel Xeon).", "r²SCAN+rVV10 single point of a reference in our DFT code (2 atoms): 4 s on 8 vCPUs (AMD EPYC)."]}